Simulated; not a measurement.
{"material": "amorphous SiO₂/largely crystalline HfO₂ with an oxide layer of 75% Ga and 25% Eu", "family": "dipole layers between amorphous silica and largely crystalline hafnia", "design": {"dopant": "Eu", "codopant": "Ga", "share": 75}, "added_cations_1e14_per_cm2": {"Eu": 1.81, "Ga": 5.44}, "method": "Learned potentials made this structure. NEP89 quenched the two films, and PET-MAD relaxed them, and then, with every mass set to 25 u, melted the middle of the stack at 5000 K, held it at 3200 K for 4.5 ps, cooled it to 1400 K in 9 ps and then to 100 K, and relaxed it. r²SCAN in VASP at 420 eV (PAW, Γ point, dipole correction) then relaxed it for up to 12 steps, towards 0.12 eV/Å. Atoms tagged 0 stayed where the potentials put them, and those tagged 2 moved as one body. A threshold shift is the vacuum step of a blank, which is the same stack with a layer of HfO₂, less this stack's. The learned potential is poor for open 4f shells, so it melted Y in place of Eu, and only the DFT relaxation tells the two apart. There Eu is trivalent, with its 4f electrons held in the core, so their levels are left out of the gap. Our DFT code has no PAW file of Eu, Gd or Yb with 4f in the core, so VASP calculated these cells. The undoped ones are our DFT code's.", "check_against_measurements": "This method missed its check: for six elements, differences between mean shifts were 0.32 V off, where 0.25 was allowed and predicting no change gives 0.44. That supports a large change's direction, and not its size. The other quantities are unchecked. No measured shift was compared for Eu. No measured shift was compared for Ga.", "limits": "There is no silicon channel, gate metal or fixed charge, and the layer was put at the interface by hand. The potentials have no explicit long-range electrostatics. PET-MAD's energies favour large dipoles more than r²SCAN's do, so it probably exaggerates differences between layers. The slab's free faces can set its gap. The melt's height is fixed by an assumed volume for each oxide, which the added thickness mostly repeats.", "note": "This is one small glass. Its step scatters from glass to glass by 0.6 to 1.2 V, depending on the layer, so only the mean of many is a prediction. A state's shares are of its weight inside VASP's PAW spheres, and another division would give other shares.", "zero_of_the_shifts": "The blank only adds HfO₂ to HfO₂, which should shift nothing, yet its vacuum step lies 0.26 ± 0.05 V from that of the stack with no layer, for an unknown cause. So the zero of these shifts is unsure by about that much, and those from the blank were mostly more negative than the measured ones. This layer's mean shift is negative from the blank and positive from the stack with no layer, so the calculation doesn't show which way it moves a threshold.", "threshold_shift_of_all_cells_V": {"mean": -0.096, "standard_error": 0.076, "cells": 128, "mean_from_the_stack_with_no_layer": 0.169}, "r2SCAN": {"vacuum_step_hafnia_less_silica_eV": -2.361, "slab_gap_eV": 3.519, "highest_filled_state_shares": {"Si": 0.0, "O": 0.95, "Hf": 0.0, "Ga": 0.02, "Eu": 0.03}, "lowest_empty_state_shares": {"Si": 0.02, "O": 0.28, "Hf": 0.42, "Ga": 0.25, "Eu": 0.03}, "threshold_shift_V": 0.578, "largest_force_left_eV_per_angstrom": 0.096, "dopants": {"Eu": {"effective_coordination_number": 4.84, "oxygen_bond_angstrom": 2.277, "share_of_its_oxygens_on_Si": 0.7, "share_of_its_oxygens_on_Hf": 0.2}, "Ga": {"effective_coordination_number": 4.09, "oxygen_bond_angstrom": 1.875, "share_of_its_oxygens_on_Si": 0.44, "share_of_its_oxygens_on_Hf": 0.44}}, "Si_O_Si_bridges": 41, "oxygens_on_one_Si": 14, "O_O_bonds": 0}, "structure_from_the_learned_potentials": {"cell_angstrom": [10.5, 10.5, 29.0], "elements": "Si Si Si O O Si O Si O O O O O Si O Si O Si O O O Si O O Si O O O O O Si Si Si O Si Si O Si O O O O Si O Si O O O O O Si Si O O O Si Si O O O Si O O Si O O O O O O O O O O Hf O Hf Hf Hf O O Hf O O O O O O Hf Hf O Hf Hf O O Hf Hf O O Hf Hf Hf O O O Hf O Hf O Hf Hf O O O O O Hf O O Hf O O O O O O O O O O Hf O O O O O Hf O O Hf O O O Hf O O O O Ga O O Eu O O O O Ga Ga Ga O Ga O Eu Ga", "tags": "01111111100001010101110111110010001100111110011111000000000100001001011121112222112112211221212212122121211122121112112211112121121122212122222111111111111111111111", "positions_angstrom": [[6.223, 4.49, 6.619], [5.572, 4.382, 9.502], [9.193, 2.121, 10.928], [2.542, 3.459, 17.893], [7.965, 7.604, 10.747], [2.605, 5.506, 9.758], [1.22, 4.83, 9.21], [7.627, 8.886, 11.697], [9.024, 8.171, 17.582], [4.187, 0.811, 5.968], [7.568, 8.087, 6.07], [6.368, 3.982, 8.146], [7.666, 4.291, 5.871], [5.74, 5.735, 15.358], [9.73, 7.758, 7.551], [6.078, 2.748, 15.759], [4.166, 2.169, 8.162], [5.073, 2.042, 11.554], [9.373, 4.705, 7.805], [0.009, 1.181, 11.048], [4.8, 2.864, 16.828], [2.741, 9.103, 12.66], [4.89, 8.663, 6.423], [4.055, 9.719, 13.334], [6.15, 6.962, 12.814], [6.587, 5.573, 9.882], [5.477, 7.262, 11.307], [6.709, 9.776, 10.695], [3.679, 10.112, 8.262], [10.27, 10.38, 7.278], [7.39, 0.049, 9.44], [9.988, 9.17, 8.292], [6.169, 7.696, 6.879], [6.127, 0.39, 8.444], [6.556, 7.152, 10.013], [1.461, 6.5, 12.192], [9.416, 6.224, 5.521], [9.2, 7.764, 6.016], [9.629, 3.513, 10.177], [2.525, 5.545, 11.38], [1.53, 10.119, 13.214], [0.363, 5.624, 12.911], [1.799, 8.226, 10.014], [8.571, 9.499, 8.969], [10.389, 3.931, 8.818], [4.013, 4.839, 9.278], [8.082, 1.424, 9.958], [5.637, 3.297, 10.689], [2.657, 7.072, 9.252], [2.331, 7.58, 13.091], [9.216, 4.729, 6.175], [3.746, 9.859, 6.642], [6.428, 7.874, 8.502], [5.076, 3.48, 6.013], [2.205, 9.547, 6.101], [0.645, 10.102, 5.945], [0.906, 2.618, 6.276], [0.977, 9.071, 8.912], [0.717, 1.18, 5.473], [2.885, 1.232, 15.103], [3.995, 2.358, 6.542], [5.842, 6.102, 6.58], [2.51, 2.918, 6.15], [4.596, 0.791, 8.924], [4.422, 0.99, 10.479], [0.59, 2.769, 7.896], [10.373, 3.712, 5.599], [2.677, 9.17, 11.016], [10.183, 8.895, 5.25], [7.299, 5.842, 12.819], [6.209, 1.284, 12.407], [3.916, 2.343, 12.64], [9.709, 4.706, 21.928], [6.167, 0.705, 18.163], [8.997, 6.508, 16.206], [2.617, 5.875, 18.319], [0.96, 0.571, 22.221], [6.209, 8.479, 23.318], [2.705, 3.233, 23.32], [6.209, 9.953, 21.928], [0.99, 3.259, 20.002], [9.838, 1.903, 19.58], [6.208, 1.981, 21.735], [1.063, 0.707, 19.985], [2.831, 0.848, 17.964], [4.457, 1.936, 23.693], [0.958, 1.941, 23.693], [4.398, 0.781, 20.078], [6.106, 2.208, 19.578], [9.708, 3.235, 23.32], [2.71, 9.956, 21.934], [9.535, 7.335, 19.485], [6.205, 3.232, 23.32], [2.879, 8.796, 18.048], [0.959, 7.189, 23.694], [9.712, 8.484, 23.322], [4.534, 9.9, 18.541], [2.709, 1.983, 21.735], [8.803, 9.795, 12.277], [4.458, 0.569, 22.22], [4.456, 5.818, 22.213], [7.828, 9.884, 17.952], [6.212, 7.23, 21.731], [4.475, 8.578, 20.024], [7.954, 1.936, 23.691], [1.142, 9.989, 18.17], [6.851, 8.456, 13.066], [2.692, 2.143, 19.671], [7.959, 7.186, 23.687], [0.958, 5.822, 22.217], [6.301, 7.476, 19.698], [0.954, 4.383, 23.746], [9.699, 0.341, 18.263], [0.625, 2.307, 15.934], [0.768, 9.854, 16.197], [4.457, 4.377, 23.741], [0.936, 4.71, 18.6], [0.862, 6.045, 20.135], [9.714, 1.985, 21.736], [2.709, 8.482, 23.32], [9.898, 0.461, 14.197], [6.381, 3.87, 18.612], [8.02, 10.058, 15.937], [0.814, 8.463, 19.423], [7.957, 4.379, 23.742], [7.092, 6.418, 15.935], [9.711, 9.956, 21.933], [4.68, 6.068, 19.848], [10.009, 5.95, 17.938], [6.208, 4.703, 21.928], [2.7, 7.398, 19.572], [9.786, 3.284, 18.119], [4.46, 7.184, 23.687], [2.707, 7.233, 21.733], [9.719, 7.235, 21.734], [4.283, 3.286, 19.864], [7.957, 5.818, 22.215], [7.894, 6.177, 20.028], [2.705, 4.705, 21.931], [7.958, 0.568, 22.22], [4.461, 9.626, 23.745], [7.957, 9.628, 23.746], [0.961, 9.631, 23.75], [4.484, 4.657, 18.276], [5.176, 6.568, 14.065], [0.753, 7.469, 11.031], [7.71, 2.4, 15.914], [5.671, 1.387, 14.95], [9.463, 3.058, 16.289], [9.695, 7.682, 14.842], [7.976, 8.766, 19.785], [7.633, 0.856, 13.91], [7.952, 1.334, 20.038], [9.34, 4.662, 15.367], [4.728, 5.688, 16.603], [8.711, 2.542, 12.44], [9.631, 9.379, 15.395], [10.464, 0.02, 12.398], [4.244, 0.975, 13.799], [6.059, 4.159, 14.945], [1.088, 0.787, 14.971], [6.068, 8.636, 17.999], [9.004, 4.7, 13.11], [3.007, 2.23, 16.595]]}, "structure_after_r2SCAN": {"cell_angstrom": [10.5, 10.5, 29.0], "elements": "Si Si Si O O Si O Si O O O O O Si O Si O Si O O O Si O O Si O O O O O Si Si Si O Si Si O Si O O O O Si O Si O O O O O Si Si O O O Si Si O O O Si O O Si O O O O O O O O O O Hf O Hf Hf Hf O O Hf O O O O O O Hf Hf O Hf Hf O O Hf Hf O O Hf Hf Hf O O O Hf O Hf O Hf Hf O O O O O Hf O O Hf O O O O O O O O O O Hf O O O O O Hf O O Hf O O O Hf O O O O Ga O O Eu O O O O Ga Ga Ga O Ga O Eu Ga", "tags": "01111111100001010101110111110010001100111110011111000000000100001001011121112222112112211221212212122121211122121112112211112121121122212122222111111111111111111111", "positions_angstrom": [[6.223, 4.49, 6.619], [5.539, 4.383, 9.481], [9.187, 2.128, 10.9], [2.431, 3.598, 17.889], [7.944, 7.606, 10.732], [2.595, 5.518, 9.741], [1.206, 4.841, 9.22], [7.65, 8.893, 11.686], [8.903, 8.242, 17.566], [4.187, 0.811, 5.968], [7.568, 8.087, 6.07], [6.368, 3.982, 8.146], [7.666, 4.291, 5.871], [5.683, 5.822, 15.362], [9.73, 7.758, 7.551], [5.998, 2.839, 15.799], [4.166, 2.169, 8.162], [4.947, 2.079, 11.529], [9.373, 4.705, 7.805], [0.012, 1.205, 11.03], [4.673, 2.972, 16.838], [2.756, 9.128, 12.664], [4.89, 8.663, 6.423], [4.055, 9.762, 13.348], [6.104, 7.018, 12.807], [6.541, 5.573, 9.896], [5.452, 7.312, 11.291], [6.747, 9.833, 10.721], [3.679, 10.112, 8.262], [10.27, 10.38, 7.278], [7.4, 0.062, 9.424], [9.988, 9.17, 8.292], [6.169, 7.696, 6.879], [6.127, 0.39, 8.444], [6.531, 7.153, 10.003], [1.5, 6.518, 12.198], [9.416, 6.224, 5.521], [9.2, 7.764, 6.016], [9.628, 3.536, 10.189], [2.548, 5.561, 11.369], [1.529, 10.123, 13.227], [0.406, 5.652, 12.936], [1.81, 8.243, 10.012], [8.571, 9.499, 8.969], [10.389, 3.931, 8.818], [3.99, 4.846, 9.237], [8.091, 1.448, 9.914], [5.573, 3.297, 10.668], [2.658, 7.086, 9.248], [2.369, 7.599, 13.093], [9.216, 4.729, 6.175], [3.746, 9.859, 6.642], [6.428, 7.874, 8.502], [5.076, 3.48, 6.013], [2.205, 9.547, 6.101], [0.645, 10.102, 5.945], [0.906, 2.618, 6.276], [0.977, 9.071, 8.912], [0.717, 1.18, 5.473], [2.862, 1.286, 15.096], [3.995, 2.358, 6.542], [5.842, 6.102, 6.58], [2.51, 2.918, 6.15], [4.596, 0.791, 8.924], [4.373, 0.982, 10.471], [0.59, 2.769, 7.896], [10.373, 3.712, 5.599], [2.681, 9.191, 11.02], [10.183, 8.895, 5.25], [7.242, 5.885, 12.823], [6.046, 1.324, 12.441], [3.767, 2.382, 12.594], [9.597, 4.86, 21.894], [6.085, 0.805, 18.159], [8.948, 6.571, 16.188], [2.511, 6.004, 18.317], [0.848, 0.725, 22.187], [6.097, 8.634, 23.284], [2.593, 3.387, 23.287], [6.097, 10.108, 21.895], [0.884, 3.388, 19.994], [9.724, 2.025, 19.561], [6.096, 2.135, 21.702], [0.951, 0.847, 19.975], [2.686, 0.979, 17.96], [4.345, 2.091, 23.66], [0.847, 2.096, 23.66], [4.287, 0.912, 20.047], [5.99, 2.326, 19.546], [9.597, 3.389, 23.287], [2.598, 10.11, 21.901], [9.431, 7.45, 19.453], [6.094, 3.386, 23.286], [2.77, 8.938, 18.078], [0.847, 7.344, 23.66], [9.6, 8.638, 23.288], [4.433, 10.024, 18.524], [2.597, 2.138, 21.701], [8.857, 9.75, 12.277], [4.346, 0.724, 22.186], [4.344, 5.972, 22.18], [7.718, 9.96, 17.904], [6.1, 7.384, 21.698], [4.39, 8.716, 20.008], [7.843, 2.091, 23.658], [1.029, 10.115, 18.184], [6.841, 8.495, 13.052], [2.578, 2.279, 19.647], [7.848, 7.341, 23.653], [0.846, 5.977, 22.184], [6.192, 7.603, 19.672], [0.843, 4.538, 23.713], [9.577, 0.449, 18.271], [0.627, 2.347, 15.961], [0.703, 9.918, 16.228], [4.345, 4.532, 23.708], [0.841, 4.835, 18.608], [0.76, 6.179, 20.12], [9.603, 2.14, 21.703], [2.598, 8.636, 23.286], [9.895, 0.522, 14.192], [6.263, 3.989, 18.595], [7.973, 10.118, 15.92], [0.698, 8.581, 19.409], [7.845, 4.533, 23.709], [7.049, 6.489, 15.922], [9.599, 10.11, 21.9], [4.566, 6.204, 19.829], [9.917, 6.052, 17.938], [6.096, 4.858, 21.894], [2.601, 7.529, 19.55], [9.726, 3.384, 18.098], [4.348, 7.339, 23.653], [2.596, 7.387, 21.7], [9.607, 7.39, 21.701], [4.171, 3.408, 19.84], [7.846, 5.972, 22.182], [7.79, 6.317, 20.021], [2.594, 4.86, 21.898], [7.846, 0.722, 22.187], [4.349, 9.781, 23.711], [7.845, 9.782, 23.712], [0.849, 9.786, 23.717], [4.359, 4.762, 18.25], [5.128, 6.646, 14.062], [0.778, 7.479, 11.042], [7.64, 2.505, 15.965], [5.613, 1.48, 14.986], [9.425, 3.131, 16.272], [9.668, 7.734, 14.84], [7.867, 8.886, 19.743], [7.572, 0.888, 13.882], [7.841, 1.514, 20.03], [9.33, 4.742, 15.358], [4.677, 5.814, 16.623], [8.662, 2.517, 12.407], [9.595, 9.437, 15.374], [10.478, 0.053, 12.387], [4.228, 1.042, 13.775], [5.967, 4.241, 14.97], [1.089, 0.806, 14.956], [5.956, 8.752, 17.981], [8.996, 4.726, 13.036], [2.828, 2.358, 16.556]]}, "run_times": ["melt and quench of 2 cells with the learned potential PET-MAD, 64 runs (164 atoms): 3,142 to 5,667 s each on 4 vCPUs (AMD EPYC).", "r²SCAN relaxation in VASP, 128 runs (164 atoms): 1,102 to 7,473 s each on 16 vCPUs (AMD EPYC, Intel Xeon).", "HSE06 single point in VASP, 4 runs (164 atoms): 1,458 to 1,995 s each on 16 vCPUs (AMD EPYC, Intel Xeon)."]}